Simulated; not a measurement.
{"formula": "CoNi6Zn3", "space_group": "P2_1/m", "property": "electric field gradients and quadrupole couplings", "method": {"name": "r²SCAN", "program": "our DFT code", "known_error": "In our tests on 74 crystals, none a known magnet or with a U, 83 quadrupole couplings lay typically 10% from the measured ones, but small ones can be far off, and in four salts with nearly degenerate d orbitals Fe's Mössbauer splittings were mostly 1.6 to 3 times too large."}, "notes": ["The gradients are for atoms at rest. Vzz is the tensor's principal value of largest size. A coupling is the size of eQVzz/h, for the isotope's tabulated quadrupole moment Q (Stone, IAEA, INDC(NDS)-0833, 2021). A site's number counts its element's sites in the structure's order.", "The gradients are those of the magnetic state, whose order, uneven filling of the orbitals or slight distortion can give a site a gradient or an asymmetry that the structure's symmetry forbids. Where it makes a site's atoms differ, the largest is given. An NQR line leaves out the hyperfine field of that order, which would split it.", "The remaining notes are on the crystal's structure and ground state.", "r²SCAN puts the magnetic metals Cr, Fe and Co too low in energy beside many of their compounds, so one that has been made can seem unstable, most of all where that element is among its competing phases.", "r²SCAN can give a metal moments that are too large, or that the real one lacks, and can choose the wrong order."], "caution": "Some of these results are doubtful; see the notes after them.", "values": {"sites": {"Co": {"Vzz_1e21_V_per_m2": 1.11, "asymmetry": 0.79, "Vzz_axis": "at 48° to its shortest bond (to Ni)", "isotope": "59Co", "quadrupole_coupling_size_MHz": 11.3, "highest_NQR_line_MHz": 2.25}, "Ni1": {"Vzz_1e21_V_per_m2": 1.29, "asymmetry": 0.01, "isotope": "61Ni", "quadrupole_coupling_size_MHz": 5.05, "highest_NQR_line_MHz": 2.52}, "Ni2": {"Vzz_1e21_V_per_m2": -0.78, "asymmetry": 0.82, "isotope": "61Ni", "quadrupole_coupling_size_MHz": 3.07, "highest_NQR_line_MHz": 1.7}, "Ni3": {"Vzz_1e21_V_per_m2": -0.85, "asymmetry": 0.31, "isotope": "61Ni", "quadrupole_coupling_size_MHz": 3.35, "highest_NQR_line_MHz": 1.7}, "Ni4": {"Vzz_1e21_V_per_m2": -0.3, "asymmetry": 0.72, "isotope": "61Ni", "quadrupole_coupling_size_MHz": 1.17, "highest_NQR_line_MHz": 0.633}, "Ni5": {"Vzz_1e21_V_per_m2": -0.34, "asymmetry": 0.99, "isotope": "61Ni", "quadrupole_coupling_size_MHz": 1.33, "highest_NQR_line_MHz": 0.766}, "Ni6": {"Vzz_1e21_V_per_m2": 1.32, "asymmetry": 0.52, "isotope": "61Ni", "quadrupole_coupling_size_MHz": 5.17, "highest_NQR_line_MHz": 2.7}, "Zn1": {"Vzz_1e21_V_per_m2": -0.97, "asymmetry": 0.63, "isotope": "67Zn", "quadrupole_coupling_size_MHz": 2.87, "highest_NQR_line_MHz": 0.808}, "Zn2": {"Vzz_1e21_V_per_m2": 0.94, "asymmetry": 0.37, "isotope": "67Zn", "quadrupole_coupling_size_MHz": 2.78, "highest_NQR_line_MHz": 0.815}, "Zn3": {"Vzz_1e21_V_per_m2": -0.31, "asymmetry": 0.81, "isotope": "67Zn", "quadrupole_coupling_size_MHz": 0.91, "highest_NQR_line_MHz": 0.248}}}, "structure": {"cell": {"a": 6.683, "b": 4.086, "c": 8.791, "beta": 111.2}, "sites": [["Co", "2e", 0.1019, 0.25, 0.0667], ["Ni", "2e", 0.1087, 0.25, 0.5716], ["Ni", "2e", 0.3068, 0.25, 0.3654], ["Ni", "2e", 0.502, 0.25, 0.1733], ["Ni", "2e", 0.5077, 0.25, 0.6712], ["Ni", "2e", 0.7089, 0.25, 0.9672], ["Ni", "2e", 0.9016, 0.25, 0.774], ["Zn", "2e", 0.3142, 0.25, 0.8742], ["Zn", "2e", 0.7041, 0.25, 0.4747], ["Zn", "2e", 0.9138, 0.25, 0.2727]], "relaxed_in": "r²SCAN", "starting_structure": "a calculated one from the Alexandria database"}, "ground_state": {"method": "r²SCAN", "program": "our DFT code", "energy_above_hull_meV_per_atom": 60, "magnetic_order": "ferromagnetic"}, "notes_on_the_results": {"notes": ["At Co, a coarser mesh of k-points changes the gradient by 5%.", "By Löwdin's projections, Co's d orbitals hold 7.74 electrons, and dxy + dx²−y² − (dxz + dyz)/2 − dz² is +0.05, with z along the axis of Vzz. These counts move charge from anions to cations, so they compare only between sites with like neighbours, and to about 0.03 electron. A positive imbalance makes Vzz more positive, but uneven p orbitals, which aren't counted, often outweigh it.", "The gradient at Ni1, Ni2, Ni3, Ni4, Ni5 and Ni6 is less sure than the known error says. In our repeats of gradients over 0.3 × 10²¹ V/m² that passed our other checks, our DFT code's and VASP's sizes differed by over a quarter at 17 of 48 sites of Ni and 12 of 44 of Ir, against 4% of all others.", "At Ni1, Ni2, Ni3, Ni4, Ni5, Ni6, Zn1, Zn2 and Zn3, a coarser mesh of k-points may change the gradient by up to a quarter, or by 0.04 × 10²¹ V/m² where it is small.", "Where the asymmetry is near 1, Vzz's sign and axis say little."]}, "run_times": {"this_property": ["Our DFT code, r²SCAN single point with electric field gradients, 2 runs (20 atoms, spin-polarised): 5.8 min (880 k-points) and 5.8 min (384 k-points) on 16 vCPUs (Intel Xeon).", "Our DFT code, r²SCAN single point (20 atoms, 384 k-points, spin-polarised): 4.2 min on 16 vCPUs (Intel Xeon).", "Together these used 4.2 vCPU-hours."]}}